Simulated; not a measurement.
{"formula": "LiGdF4", "space_group": "I4_1/a", "property": "the elastic constants, and the bulk, shear and Young's moduli", "method": {"name": "small strains, starting from the crystal as relaxed in RPBE", "program": "our DFT code", "run_in": "RPBE", "as_run": ["Our DFT code strained the relaxed crystal, in RPBE."], "in_general": "The cell is strained slightly along each independent direction, its atoms are relaxed, and the elastic constants are read from the stresses, in the ground state's own method and magnetic order. The moduli are Hill's means for a dense polycrystal at 0 K. They say how a perfect crystal gives at first, and nothing of when it yields or breaks. Our DFT code, VASP or ABINIT gives the forces and stresses, and our own scripts fit the constants to them. Outside our DFT code they also relax the atoms, and they correct VASP's stress for its cutoff."}, "notes": ["Our DFT code strained the relaxed crystal, in RPBE."], "values": {"bulk_modulus_in_GPa": 66, "shear_modulus_in_GPa": 29, "Young's_modulus_in_GPa": 75}, "structure": {"origin_choice": 2, "cell": {"a": 5.371, "c": 11.213}, "sites": [["Li", "4a", 0, 0.25, 0.125], ["Gd", "4b", 0, 0.25, 0.625], ["F", "16f", 0.165, 0.0321, 0.7952]], "relaxed_in": "RPBE", "starting_structure": "a calculated one, made by putting other elements into a structure from the Materials Project or the Crystallography Open Database and relaxing it with the learned potential PET-OMat"}, "notes_on_the_results": {"notes": ["Elastic constants in GPa (atoms relaxed under strains of about 1%, x along a and y in the plane of a and b): C₁₁ = 101, C₁₂ = 41.6, C₁₃ = 47.3, C₃₃ = 122, C₄₄ = 31.2, C₆₆ = 24.0, C₁₆ = 8.6.", "A polycrystal, by Hill's mean: bulk modulus 65.8 GPa, shear modulus 28.8 GPa, Young's modulus 75.4 GPa, Poisson's ratio 0.31."]}, "run_times": {"this_calculation": ["Our DFT code, RPBE relaxation in a fixed cell for the elastic constants, 5 runs (12 atoms, 128 k-points, spin-polarised): from 5 s (1 step) to 29 s (4 steps) on 16 vCPUs (AMD EPYC), summing to 90 s."]}}